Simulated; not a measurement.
{"series": "Core levels of the products of the adsorption of RuO4 on amorphous SiO₂", "what_changes": "how the surface is ended", "about": "These values are gathered from the members' own records, and the series may have further members that aren't given here. A pair of members is compared in the methods that have both. The methods disagree on it if two put it in opposite orders, each by more than any stated margin, and it's otherwise too close to tell if one is within that margin. Signs are counted likewise. A percentage is null where the mean size is within the margin. Agreement between methods doesn't show that they're right.", "quantities": [{"quantity": "Ru 3d5/2 binding energy from the clean face's vacuum level, in eV", "methods_and_checks": ["Plane-wave PAW DFT in VASP 6.6.1, as the difference of total energies with and without a core hole, corrected on a surface for the hole's periodic images. Each functional takes the same structure, which r²SCAN+rVV10 in our DFT code relaxed, mostly from a learned potential's proposal. Each element's binding energies are tied to one measured line, so the functionals' agreement on their size shows little, and it's their changes between members that test them. The runs have a frozen core, and on our test molecules r²SCAN's 2p shifts of Al, Si, P and S were on average 6 to 7% larger than all-electron PySCF's, by up to 0.6 eV, and some metals' were off by as large a share or more. A small shift whose initial- and final-state parts nearly cancel can be off by a larger one. A member with unlike atoms of an element gives the sort that its note names. Unless the quantity names an element, that atom can be of another element from one member to the next, as the one that binds comes first. Outside metals each face has its own zero, its vacuum level, so a change of binding energy between faces includes that of their potentials, and spectra wouldn't show it as it stands. Members can differ in their site and coverage, and their own records have the known errors."], "members": [{"member": "amorphous SiO₂ with 4.1 Si–CH₃ per nm²", "note": "3d5/2 of Ru in O4Ru, bonded to 4 O; its own record has a doubt; its sort is unchecked against measurements. Its energy was slow to settle, probably as electrons drifted into a level that the hole pulls down, so every functional's value may include some or all of that transfer. Its values, but for PBEsol's, are from a second start, which stops sooner, with less transfer of electrons, and where a transfer is real the first may be the better.", "r²SCAN": 291.33, "HSE06": 291.91, "PBEsol": 290.58}, {"member": "amorphous SiO₂ with 2.1 OSiMe₃ and 2.1 OH per nm²", "note": "3d5/2 of Ru in O4Ru, bonded to 4 O; its own record has a doubt; its sort is unchecked against measurements. Its energy was slow to settle, probably as electrons drifted into a level that the hole pulls down, so every functional's value may include some or all of that transfer.", "r²SCAN": 290.65, "HSE06": 291.35, "PBEsol": 289.97}], "agreement": {"margin": 0.1, "all methods": {"on_each_member's_sign": {"agree": 2, "disagree": 0}, "on_each_pair's_order": {"agree": 1, "disagree": 0}}, "HSE06 against r²SCAN": {"on_each_member's_sign": {"agree": 2, "disagree": 0}, "on_each_pair's_order": {"agree": 1, "disagree": 0}, "mean_difference": 0.64, "mean_absolute_difference_as_percent_of_the_mean_size": 0.2, "mean_absolute_difference_in_changes_between_members_as_percent_of_their_mean_size": 17.6}, "PBEsol against r²SCAN": {"on_each_member's_sign": {"agree": 2, "disagree": 0}, "on_each_pair's_order": {"agree": 1, "disagree": 0}, "mean_difference": -0.715, "mean_absolute_difference_as_percent_of_the_mean_size": 0.2, "mean_absolute_difference_in_changes_between_members_as_percent_of_their_mean_size": 10.3}}}, {"quantity": "shift from free RuO4's Ru bonded to 4 O, in eV", "methods_and_checks": ["Plane-wave PAW DFT in VASP 6.6.1, as the difference of total energies with and without a core hole, corrected on a surface for the hole's periodic images. Each functional takes the same structure, which r²SCAN+rVV10 in our DFT code relaxed, mostly from a learned potential's proposal. Each element's binding energies are tied to one measured line, so the functionals' agreement on their size shows little, and it's their changes between members that test them. The runs have a frozen core, and on our test molecules r²SCAN's 2p shifts of Al, Si, P and S were on average 6 to 7% larger than all-electron PySCF's, by up to 0.6 eV, and some metals' were off by as large a share or more. A small shift whose initial- and final-state parts nearly cancel can be off by a larger one. A member with unlike atoms of an element gives the sort that its note names. Unless the quantity names an element, that atom can be of another element from one member to the next, as the one that binds comes first. Outside metals each face has its own zero, its vacuum level, so a change of binding energy between faces includes that of their potentials, and spectra wouldn't show it as it stands. Members can differ in their site and coverage, and their own records have the known errors."], "members": [{"member": "amorphous SiO₂ with 4.1 Si–CH₃ per nm²", "note": "3d5/2 of Ru in O4Ru, bonded to 4 O; counted from free RuO4's Ru bonded to 4 O; its own record has a doubt; its sort is unchecked against measurements. Its energy was slow to settle, probably as electrons drifted into a level that the hole pulls down, so every functional's value may include some or all of that transfer. Its values, but for PBEsol's, are from a second start, which stops sooner, with less transfer of electrons, and where a transfer is real the first may be the better.", "r²SCAN": -4.33, "HSE06": -4.3, "PBEsol": -4.26}, {"member": "amorphous SiO₂ with 2.1 OSiMe₃ and 2.1 OH per nm²", "note": "3d5/2 of Ru in O4Ru, bonded to 4 O; counted from free RuO4's Ru bonded to 4 O; its own record has a doubt; its sort is unchecked against measurements. Its energy was slow to settle, probably as electrons drifted into a level that the hole pulls down, so every functional's value may include some or all of that transfer.", "r²SCAN": -5.0, "HSE06": -4.86, "PBEsol": -4.87}], "agreement": {"margin": 0.1, "all methods": {"on_each_member's_sign": {"agree": 2, "disagree": 0}, "on_each_pair's_order": {"agree": 1, "disagree": 0}}, "HSE06 against r²SCAN": {"on_each_member's_sign": {"agree": 2, "disagree": 0}, "on_each_pair's_order": {"agree": 1, "disagree": 0}, "mean_difference": 0.085, "mean_absolute_difference_as_percent_of_the_mean_size": 1.8, "mean_absolute_difference_in_changes_between_members_as_percent_of_their_mean_size": 16.4}, "PBEsol against r²SCAN": {"on_each_member's_sign": {"agree": 2, "disagree": 0}, "on_each_pair's_order": {"agree": 1, "disagree": 0}, "mean_difference": 0.1, "mean_absolute_difference_as_percent_of_the_mean_size": 2.1, "mean_absolute_difference_in_changes_between_members_as_percent_of_their_mean_size": 9.0}}}, {"quantity": "O 1s binding energy from the clean face's vacuum level, in eV", "methods_and_checks": ["Plane-wave PAW DFT in VASP 6.6.1, as the difference of total energies with and without a core hole, corrected on a surface for the hole's periodic images. Each functional takes the same structure, which r²SCAN+rVV10 in our DFT code relaxed, mostly from a learned potential's proposal. Each element's binding energies are tied to one measured line, so the functionals' agreement on their size shows little, and it's their changes between members that test them. The runs have a frozen core, and on our test molecules r²SCAN's 2p shifts of Al, Si, P and S were on average 6 to 7% larger than all-electron PySCF's, by up to 0.6 eV, and some metals' were off by as large a share or more. A small shift whose initial- and final-state parts nearly cancel can be off by a larger one. A member with unlike atoms of an element gives the sort that its note names. Unless the quantity names an element, that atom can be of another element from one member to the next, as the one that binds comes first. Outside metals each face has its own zero, its vacuum level, so a change of binding energy between faces includes that of their potentials, and spectra wouldn't show it as it stands. Members can differ in their site and coverage, and their own records have the known errors."], "members": [{"member": "amorphous SiO₂ with 4.1 Si–CH₃ per nm²", "note": "1s of O in O4Ru, bonded to Ru, and to Si of the surface; its sort is unchecked against measurements", "r²SCAN": 536.98, "HSE06": 537.01, "PBEsol": 537.07}, {"member": "amorphous SiO₂ with 2.1 OSiMe₃ and 2.1 OH per nm²", "note": "1s of O in O4Ru, bonded to Ru, and to Si of the surface; its sort is unchecked against measurements", "r²SCAN": 536.39, "HSE06": 536.41, "PBEsol": 536.45}], "agreement": {"margin": 0.1, "all methods": {"on_each_member's_sign": {"agree": 2, "disagree": 0}, "on_each_pair's_order": {"agree": 1, "disagree": 0}}, "HSE06 against r²SCAN": {"on_each_member's_sign": {"agree": 2, "disagree": 0}, "on_each_pair's_order": {"agree": 1, "disagree": 0}, "mean_difference": 0.025, "mean_absolute_difference_as_percent_of_the_mean_size": 0.0, "mean_absolute_difference_in_changes_between_members_as_percent_of_their_mean_size": 1.7}, "PBEsol against r²SCAN": {"on_each_member's_sign": {"agree": 2, "disagree": 0}, "on_each_pair's_order": {"agree": 1, "disagree": 0}, "mean_difference": 0.075, "mean_absolute_difference_as_percent_of_the_mean_size": 0.0, "mean_absolute_difference_in_changes_between_members_as_percent_of_their_mean_size": 5.1}}}, {"quantity": "shift from free RuO4's O bonded to Ru, in eV", "methods_and_checks": ["Plane-wave PAW DFT in VASP 6.6.1, as the difference of total energies with and without a core hole, corrected on a surface for the hole's periodic images. Each functional takes the same structure, which r²SCAN+rVV10 in our DFT code relaxed, mostly from a learned potential's proposal. Each element's binding energies are tied to one measured line, so the functionals' agreement on their size shows little, and it's their changes between members that test them. The runs have a frozen core, and on our test molecules r²SCAN's 2p shifts of Al, Si, P and S were on average 6 to 7% larger than all-electron PySCF's, by up to 0.6 eV, and some metals' were off by as large a share or more. A small shift whose initial- and final-state parts nearly cancel can be off by a larger one. A member with unlike atoms of an element gives the sort that its note names. Unless the quantity names an element, that atom can be of another element from one member to the next, as the one that binds comes first. Outside metals each face has its own zero, its vacuum level, so a change of binding energy between faces includes that of their potentials, and spectra wouldn't show it as it stands. Members can differ in their site and coverage, and their own records have the known errors."], "members": [{"member": "amorphous SiO₂ with 4.1 Si–CH₃ per nm²", "note": "1s of O in O4Ru, bonded to Ru, and to Si of the surface; counted from free RuO4's O bonded to Ru; its sort is unchecked against measurements", "r²SCAN": -2.34, "HSE06": -2.37, "PBEsol": -2.35}, {"member": "amorphous SiO₂ with 2.1 OSiMe₃ and 2.1 OH per nm²", "note": "1s of O in O4Ru, bonded to Ru, and to Si of the surface; counted from free RuO4's O bonded to Ru; its sort is unchecked against measurements", "r²SCAN": -2.93, "HSE06": -2.97, "PBEsol": -2.96}], "agreement": {"margin": 0.1, "all methods": {"on_each_member's_sign": {"agree": 2, "disagree": 0}, "on_each_pair's_order": {"agree": 1, "disagree": 0}}, "HSE06 against r²SCAN": {"on_each_member's_sign": {"agree": 2, "disagree": 0}, "on_each_pair's_order": {"agree": 1, "disagree": 0}, "mean_difference": -0.035, "mean_absolute_difference_as_percent_of_the_mean_size": 1.3, "mean_absolute_difference_in_changes_between_members_as_percent_of_their_mean_size": 1.7}, "PBEsol against r²SCAN": {"on_each_member's_sign": {"agree": 2, "disagree": 0}, "on_each_pair's_order": {"agree": 1, "disagree": 0}, "mean_difference": -0.02, "mean_absolute_difference_as_percent_of_the_mean_size": 0.8, "mean_absolute_difference_in_changes_between_members_as_percent_of_their_mean_size": 3.4}}}, {"quantity": "shift from the substrate's own line, of a surface atom that the species has changed, in eV", "methods_and_checks": ["Plane-wave PAW DFT in VASP 6.6.1, as the difference of total energies with and without a core hole, corrected on a surface for the hole's periodic images. Each functional takes the same structure, which r²SCAN+rVV10 in our DFT code relaxed, mostly from a learned potential's proposal. Each element's binding energies are tied to one measured line, so the functionals' agreement on their size shows little, and it's their changes between members that test them. The runs have a frozen core, and on our test molecules r²SCAN's 2p shifts of Al, Si, P and S were on average 6 to 7% larger than all-electron PySCF's, by up to 0.6 eV, and some metals' were off by as large a share or more. A small shift whose initial- and final-state parts nearly cancel can be off by a larger one. A member with unlike atoms of an element gives the sort that its note names. Unless the quantity names an element, that atom can be of another element from one member to the next, as the one that binds comes first. Outside metals each face has its own zero, its vacuum level, so a change of binding energy between faces includes that of their potentials, and spectra wouldn't show it as it stands. Members can differ in their site and coverage, and their own records have the known errors."], "members": [{"member": "amorphous SiO₂ with 4.1 Si–CH₃ per nm²", "note": "2p3/2 of surface Si bonded to 3 O, and to O of the species; its sort is unchecked against measurements", "r²SCAN": -0.2, "HSE06": -0.17, "PBEsol": -0.17}, {"member": "amorphous SiO₂ with 2.1 OSiMe₃ and 2.1 OH per nm²", "note": "2p3/2 of surface Si bonded to O and 2 C, and to O of the species; its sort is unchecked against measurements", "r²SCAN": -2.03, "HSE06": -2.02, "PBEsol": -1.91}], "agreement": {"margin": 0.1, "all methods": {"on_each_member's_sign": {"agree": 2, "disagree": 0}, "on_each_pair's_order": {"agree": 1, "disagree": 0}}, "HSE06 against r²SCAN": {"on_each_member's_sign": {"agree": 2, "disagree": 0}, "on_each_pair's_order": {"agree": 1, "disagree": 0}, "mean_difference": 0.02, "mean_absolute_difference_as_percent_of_the_mean_size": 1.8, "mean_absolute_difference_in_changes_between_members_as_percent_of_their_mean_size": 1.1}, "PBEsol against r²SCAN": {"on_each_member's_sign": {"agree": 2, "disagree": 0}, "on_each_pair's_order": {"agree": 1, "disagree": 0}, "mean_difference": 0.075, "mean_absolute_difference_as_percent_of_the_mean_size": 6.7, "mean_absolute_difference_in_changes_between_members_as_percent_of_their_mean_size": 4.9}}}]}